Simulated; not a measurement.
{"formula": "Na3MoO3N", "space_group": "Pmn2_1", "property": "Raman spectrum", "method": {"name": "harmonic modes at Γ, from force constants, Born charges and Raman tensors by perturbation theory in r²SCAN, with Placzek's formula for a powder's areas at 532 nm and 300 K, off resonance", "program": "The DFT code, with our own scripts for the modes, their symmetries and their areas", "known_error": "In our tests on 40 insulators, half of 110 measured Raman lines were met within 1.4%, and nine in ten within 7%; the line of largest area was the one that is measured strongest in 8 of 10 crystals (whose spectra we took from memory), and no efficiency was set against a measured one."}, "notes": ["Strongest means of largest area. Widths aren't calculated, and a narrow line may stand taller.", "Only a few kinds of bond are examined in naming a mode's motion, so it may also stretch others.", "Stability away from Γ wasn't calculated.", "The remaining notes are on the crystal's structure and ground state.", "In a wide-gap oxide of Ti, V, Nb, Ta, Mo or W, the gap in r²SCAN is typically 0 to 15% below the measured edge of absorption, by our tests."], "values": {"lines_allowed_by_symmetry": 45, "strongest_line_cm-1": 978, "strongest_line_percent_of_area": 45, "strongest_line_efficiency_1e-9_per_cm_per_sr": 100, "total_efficiency_1e-9_per_cm_per_sr": 230, "lines": [{"frequency_cm-1": 84, "symmetry": "A2", "area_percent_of_strongest": 2, "kinetic_energy_and_motion": "Mo 43%, O 31%, Na 24%"}, {"frequency_cm-1": 102, "symmetry": "A1", "area_percent_of_strongest": "<1", "kinetic_energy_and_motion": "Mo 44%, O 31%, Na 24%"}, {"frequency_cm-1": 106, "symmetry": "B2", "area_percent_of_strongest": "<1", "kinetic_energy_and_motion": "Mo 63%, O 19%"}, {"frequency_cm-1": 108, "symmetry": "A2", "area_percent_of_strongest": 1, "kinetic_energy_and_motion": "Na 59%, O 31%"}, {"frequency_cm-1": 127, "symmetry": "A1", "area_percent_of_strongest": 4, "kinetic_energy_and_motion": "Na 55%, N 20%, Mo 15%"}, {"frequency_cm-1": 144, "symmetry": "B1", "area_percent_of_strongest": 5, "kinetic_energy_and_motion": "Na 57%, O 37%"}, {"frequency_cm-1": 156, "symmetry": "B2", "area_percent_of_strongest": 2, "kinetic_energy_and_motion": "Na 80%, O 18%"}, {"frequency_cm-1": 165, "symmetry": "A2", "area_percent_of_strongest": "<1", "kinetic_energy_and_motion": "Na 79%"}, {"frequency_cm-1": 179, "symmetry": "A2", "area_percent_of_strongest": 2, "kinetic_energy_and_motion": "Na 68%, O 17%"}, {"frequency_cm-1": 182, "symmetry": "B2", "area_percent_of_strongest": 3, "kinetic_energy_and_motion": "Na 64%, O 21%, N 15%"}, {"frequency_cm-1": 185, "symmetry": "B1", "area_percent_of_strongest": "<1", "kinetic_energy_and_motion": "Na 78%"}, {"frequency_cm-1": 193, "symmetry": "A1", "area_percent_of_strongest": "<1", "kinetic_energy_and_motion": "Na 83%"}, {"frequency_cm-1": 201, "symmetry": "B1", "area_percent_of_strongest": 2, "kinetic_energy_and_motion": "Na 96%"}, {"frequency_cm-1": 203, "symmetry": "A1", "area_percent_of_strongest": "<1", "kinetic_energy_and_motion": "Na 84%"}, {"frequency_cm-1": 208, "symmetry": "B2", "area_percent_of_strongest": "<1", "kinetic_energy_and_motion": "Na 76%"}, {"frequency_cm-1": 217, "symmetry": "B1", "area_percent_of_strongest": "<1", "kinetic_energy_and_motion": "Na 76%"}, {"frequency_cm-1": 220, "symmetry": "A2", "area_percent_of_strongest": "<1", "kinetic_energy_and_motion": "Na 76%"}, {"frequency_cm-1": 231, "symmetry": "A1", "area_percent_of_strongest": 2, "kinetic_energy_and_motion": "Na 87%"}, {"frequency_cm-1": 234, "symmetry": "B2", "area_percent_of_strongest": "<1", "kinetic_energy_and_motion": "Na 85%"}, {"frequency_cm-1": 237, "symmetry": "A1", "area_percent_of_strongest": 4, "kinetic_energy_and_motion": "Na 72%, O 16%"}, {"frequency_cm-1": 247, "symmetry": "A2", "area_percent_of_strongest": "<1", "kinetic_energy_and_motion": "O 56%, Na 40%"}, {"frequency_cm-1": 254, "symmetry": "B2", "area_percent_of_strongest": "<1", "kinetic_energy_and_motion": "Na 83%"}, {"frequency_cm-1": 259, "symmetry": "B1", "area_percent_of_strongest": "<1", "kinetic_energy_and_motion": "O 83%"}, {"frequency_cm-1": 267, "symmetry": "B1", "area_percent_of_strongest": "<1", "kinetic_energy_and_motion": "O 52%, Na 41%"}, {"frequency_cm-1": 268, "symmetry": "B2", "area_percent_of_strongest": "<1", "kinetic_energy_and_motion": "Na 60%, O 34%"}, {"frequency_cm-1": 272, "symmetry": "A1", "area_percent_of_strongest": 1, "kinetic_energy_and_motion": "Na 54%, O 40%"}, {"frequency_cm-1": 280, "symmetry": "A2", "area_percent_of_strongest": 1, "kinetic_energy_and_motion": "O 56%, Na 40%"}, {"frequency_cm-1": 338, "symmetry": "A1", "area_percent_of_strongest": 4, "kinetic_energy_and_motion": "O 88%"}, {"frequency_cm-1": 352, "symmetry": "B2", "area_percent_of_strongest": 9, "kinetic_energy_and_motion": "O 87%"}, {"frequency_cm-1": 353, "symmetry": "B1", "area_percent_of_strongest": 8, "kinetic_energy_and_motion": "O 83%"}, {"frequency_cm-1": 357, "symmetry": "A1", "area_percent_of_strongest": 3, "kinetic_energy_and_motion": "O 80%"}, {"frequency_cm-1": 362, "symmetry": "A2", "area_percent_of_strongest": 5, "kinetic_energy_and_motion": "O 88%"}, {"frequency_cm-1": 376, "symmetry": "B2", "area_percent_of_strongest": "<1", "kinetic_energy_and_motion": "O 81%"}, {"frequency_cm-1": 414, "symmetry": "B2", "area_percent_of_strongest": 13, "kinetic_energy_and_motion": "N 66%, O 24%"}, {"frequency_cm-1": 420, "symmetry": "A1", "area_percent_of_strongest": 2, "kinetic_energy_and_motion": "N 63%, O 28%"}, {"frequency_cm-1": 432, "symmetry": "B1", "area_percent_of_strongest": 20, "kinetic_energy_and_motion": "N 70%, O 21%"}, {"frequency_cm-1": 436, "symmetry": "A2", "area_percent_of_strongest": "<1", "kinetic_energy_and_motion": "N 69%, O 22%"}, {"frequency_cm-1": 724, "symmetry": "B1", "area_percent_of_strongest": 1, "kinetic_energy_and_motion": "O 78%, Mo 21%; stretches Mo–O"}, {"frequency_cm-1": 733, "symmetry": "A1", "area_percent_of_strongest": 3, "kinetic_energy_and_motion": "O 78%, Mo 22%; stretches Mo–O"}, {"frequency_cm-1": 757, "symmetry": "B2", "area_percent_of_strongest": 2, "kinetic_energy_and_motion": "O 80%, Mo 20%; stretches Mo–O"}, {"frequency_cm-1": 762, "symmetry": "A2", "area_percent_of_strongest": 5, "kinetic_energy_and_motion": "O 78%, Mo 21%; stretches Mo–O"}, {"frequency_cm-1": 773, "symmetry": "A1", "area_percent_of_strongest": 8, "kinetic_energy_and_motion": "O 87%; stretches Mo–O"}, {"frequency_cm-1": 789, "symmetry": "B2", "area_percent_of_strongest": "<1", "kinetic_energy_and_motion": "O 90%; stretches Mo–O"}, {"frequency_cm-1": 978, "symmetry": "A1", "area_percent_of_strongest": 100, "kinetic_energy_and_motion": "N 83%; stretches Mo–N"}, {"frequency_cm-1": 987, "symmetry": "B2", "area_percent_of_strongest": 2, "kinetic_energy_and_motion": "N 85%; stretches Mo–N"}], "optical_modes_by_where_symmetry_allows_them": {"Raman": "10A2", "Raman and infrared": "13A1 + 9B1 + 13B2"}, "mean_electronic_permittivity": 2.73}, "structure": {"cell": {"a": 7.281, "b": 6.204, "c": 5.554}, "sites": [["Na", "2a", 0, 0.1697, 0], ["Na", "4b", 0.2433, 0.329, 0.4977], ["Mo", "2a", 0, 0.8282, 0.4869], ["O", "2a", 0, 0.1101, 0.585], ["O", "4b", 0.208, 0.6875, 0.5868], ["N", "2a", 0, 0.8251, 0.1758]], "relaxed_in": "r²SCAN", "starting_structure": "a measured one from the Crystallography Open Database"}, "ground_state": {"method": "r²SCAN", "program": "dft", "energy_above_hull_meV_per_atom": 0, "magnetic_order": "none"}, "notes_on_the_results": {"notes": ["In the vibration at 978 cm⁻¹, with the largest move of an atom taken as 0.1 Å, the first-order changes of length include +0.11 Å for Mo–N (1.73 Å long) and −0.04 Å for Na–N (2.32 to 2.35 Å long).", "For the three strongest lines, the sites with at least 15% of the kinetic energy are: N (83%) in the A1 line at 978 cm⁻¹; N (70%) and O2 (21%) in the B1 line at 432 cm⁻¹; N (66%) in the B2 line at 414 cm⁻¹. An element's sites are numbered in the structure's order.", "Polar modes are given at their transverse frequencies, with only the Raman area that is scattered within about 15 cm⁻¹ of those. Their longitudinal and oblique waves scatter at other frequencies, up to 1018 cm⁻¹, and are left out of the lines, the total and the shares."]}, "run_times": {"this_property": ["r²SCAN DFPT Γ-point phonons, permittivity and Born charges with their ground state (16 atoms, 36 k-points, further k-points of its own for the field's response): 26 s on 16 vCPUs (AMD EPYC).", "r²SCAN DFPT Raman tensors and χ⁽²⁾ with their ground state (16 atoms, 3×3×3 k-mesh, 36-point k-mesh for the density and further k-points of its own for the field's response): 41 s on 16 vCPUs (Intel Xeon).", "Together these used 18 vCPU-minutes."]}}